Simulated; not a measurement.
{"film": "amorphous HfSiO₄", "gas": "H₂", "method": "Plane-wave PAW DFT in VASP 6.6.1, at Γ, in fixed periodic cells with one neutral molecule or atom of the gas. The learned potential PET-MAD-S 1.6, with D3, proposed the sites and paths, and chose the optimiser's steps. Any structure here was then relaxed on r²SCAN+rVV10's own forces, with a cutoff of 400 eV and VASP's standard PAW datasets for most non-metals. Those settings also gave the vibrations, and leave multiple bonds such as N₂'s about 1% too long. Energies are single points at those structures, with more accurate datasets and a cutoff of 600 eV, in r²SCAN+rVV10, rev-vdW-DF2, PBE0-D3(BJ) and r²SCAN. The last lacks long-range dispersion, and any of them may prefer another site or path than the first's. Spin is assumed to be absent. Energies have no zero-point or thermal term, unless they say so.", "cells": "The film is modelled by 6 periodic cells, with no surface, which were chosen from 8 for a low energy, a wide gap and few dangling bonds. First the learned potential PET-MAD-S 1.6 quenched them from the melt at a median of about 70 K/ps, with springs to keep hot anions from pairing. r²SCAN, in an earlier build of our DFT code, then aged each by keeping whichever of over 100 local disturbances lowered it, and r²SCAN+rVV10 relaxed it to zero stress. This case tried 5 of them, with their atoms relaxed again in VASP.", "check_against_measurements": "This case has no verdict of its own. r²SCAN+rVV10's medians, with zero-point energy, were compared with measurements by marks that were set beforehand. Plain, melt-quenched amorphous SiO₂ passes, against silica glass. For He, Ne, H₂, O₂, Ar and N₂ the barriers to diffusion are off by 0.11 eV (14%) on average, and the permeabilities, at 200 to 1,000 °C, by a factor of 5. With Kr too, the permeabilities' activation energies are off by 0.16 eV (19%). Ar's barriers are too high, and O₂'s and N₂'s too low. SiO₂ of ordinary density that was built by bond switching is too open: its permeabilities are about 30 times too high, and their activation energies just miss their mark of 25%. A looser set of four barriers to diffusion, whose real films may differ from these cells, is off by 44%, and misses its mark of 35%. He's in amorphous ZrSiO₄ is within 1%, and water's is too low by under 10% in SiO₂ and by about a quarter in porous SiCOH, but H₂'s in hydrogenated carbon is six times too high. Against membranes that probably have pores or defects, with no mark, the activation energies of He and H₂ in SiC:H are six to eight times too high, and in the most methylated SiCOH, He's is about 20% too high and CO₂'s a third of the measured one. So a deposited film may pass a gas far more easily than these cells do.", "known_errors": "These are of the barrier to permeation in r²SCAN+rVV10, with percentages of the values' mean size. A case's cells scatter by 0.42 eV (37%) on average, as a standard deviation, so a median of five is itself rough. In cells of 22 films, nearly all of light elements, eight k-points or single points in a second code (our DFT code) each moved it by under 0.01 eV (under 1%) on average. Relaxing at the final settings moved it by 0.02 eV (1%), mostly through one cell that fell by a fifth. In the learned potential, eight copies of the cell with one molecule lowered it by 0.04 eV (3%) on average, and by up to 0.12 eV, in the 20 that converged. A harder search from another seed gave the same value, to 0.03 eV, in 24 of 28 cells, a lower one in two, a higher one in one, and no path in one. ", "film_alone": {"atoms_in_a_cell": {"Hf": 18, "O": 72, "Si": 18}, "density_g_per_cm3": 5.44, "median_gap_at_Γ_eV": {"r²SCAN+rVV10": 4.67, "rev-vdW-DF2": 4.16, "PBE0-D3(BJ)": 6.6, "r²SCAN": 4.69}}, "definitions": "A cell's path is the lowest that was found on which the gas can go on without end, in any one direction, through the periodic film. A window is a narrow place between two voids, and a top is a maximum of the energy along a path. The barrier to permeation is the highest top's energy minus the free gas's, and is negative where the whole path lies below that. The barrier to diffusion is that top's energy minus the cell's lowest site's, for a gas that has come to equilibrium among the sites. The gas has to stay whole, with no new covalent bond, though it may bind to a metal's ion, and H₂O, NH₃, HF and H₂ to any cation. Nothing here includes pinholes, cracks, grain boundaries, pores wider than a cell or transport after a reaction, any of which can carry far more in a real film. The potential searched the windows, dropping any hop in which the gas reacts, and it alone shows that a path joins up. DFT converged those of its tops that could be the highest, and their rivals, and then relaxed to both sides of the highest. A ring is a loop of the film's bonds at that top. The gas is followed in straight lines from the top to the minima on both sides, and may cross the smallest ring well before or after the top, which counts only if that ring is still whole. A larger ring is also named if one was found around the gas at the top. A top's lowest vibration is taken for the one along the path, and is left out. The gas's vibrations are harmonic, with the film held. One whose force constant is negative or under 0.05 eV/Å² is listed as soft, and is raised to that wherever it's used. The film's strain energy is that of its atoms as they stand, with the gas taken away, minus the relaxed film's. Two of the film's atoms count as bonded up to 0.33 Å beyond their covalent radii's sum, but not a metal to a metal, Si or Ge, nor two cations that only share an edge. A bond is listed as broken or made only if their distance also changes by more than 0.5 Å.", "cells_with_a_value": 5, "median_barrier_to_permeation_eV": {"r²SCAN+rVV10": 0.55, "rev-vdW-DF2": 0.63, "PBE0-D3(BJ)": 0.53, "r²SCAN": 0.67}, "methods_with_dispersion_agree_on_that": {"on_the_sign": true, "spread_eV": 0.1, "as_a_percent_of_r²SCAN+rVV10's": 18}, "median_barrier_to_diffusion_eV": {"r²SCAN+rVV10": 0.71, "rev-vdW-DF2": 0.74, "PBE0-D3(BJ)": 0.72, "r²SCAN": 0.73}, "r²SCAN+rVV10's_medians_with_the_gas's_zero-point_energy_eV": {"permeation": 0.69, "diffusion": 0.76}, "rough_permeability": {"about": "By transition-state theory at each cell's highest top alone: (kT/h) × (q_top/q_gas) × exp(−E/kT) × L²/(3V) ÷ RT. E is the barrier to permeation with no zero-point energy, L the path's repeat and V the cell's volume. q_top is the partition function of the gas's vibrations there, less the lowest, and q_gas the free ideal gas's in a unit volume, both from the bottoms of their wells. Every method takes r²SCAN+rVV10's vibrations. For a dilute gas, the flux through a film is this times the difference in pressure, divided by the thickness. It leaves out other paths and tops, tunnelling, the film's own motion and any change in the film on heating. It's therefore uncertain by a power of ten at best, and by many where the barrier is high, the film is cold or the cells differ.", "median_log10_of_mol_per_m_s_Pa": {"25 °C": {"r²SCAN+rVV10": -24.4, "rev-vdW-DF2": -25.7, "PBE0-D3(BJ)": -24.1, "r²SCAN": -26.4}, "200 °C": {"r²SCAN+rVV10": -20.3, "rev-vdW-DF2": -21.2, "PBE0-D3(BJ)": -20.1, "r²SCAN": -21.6}, "400 °C": {"r²SCAN+rVV10": -18.2, "rev-vdW-DF2": -18.8, "PBE0-D3(BJ)": -18.1, "r²SCAN": -19.1}, "900 °C": {"r²SCAN+rVV10": -16.1, "rev-vdW-DF2": -16.4, "PBE0-D3(BJ)": -16.0, "r²SCAN": -16.6}}, "r²SCAN+rVV10's_in_each_cell": {"25 °C": [-27.1, -24.4, -27.4, -20.0, -21.5], "200 °C": [-22.0, -20.3, -22.1, -17.4, -18.4], "400 °C": [-19.4, -18.2, -19.4, -16.1, -16.8], "900 °C": [-16.7, -16.1, -16.6, -14.7, -15.0]}}, "by_cell": {"cell 1": {"search": "The potential tried 73 windows and relaxed 41 hops among 21 sites, in 26,695 force calls. The path repeats after 11.0 Å. DFT was run at 1 of its 6 tops, and at 2 of rival paths.", "highest_top": {"energy_above_the_free_gas_eV": {"r²SCAN+rVV10": 0.71, "rev-vdW-DF2": 0.77, "PBE0-D3(BJ)": 0.69, "r²SCAN": 0.82}, "r²SCAN+rVV10": {"it_is": "a converged saddle", "zero-point_energy_above_the_free_gas's_eV": 0.14, "gas's_wavenumbers_per_cm": [380, 410, 540, 890, 4470], "gas's_bonds_Å": [0.737], "nearest_contacts_Å": "H···O 2.26, H···O 2.26, H···O 2.32, H···O 2.44, H···O 2.56, H···Si 2.57", "gas's_Bader_charge": 0.0, "from_its_centre_to_the_untouched_film's_nearest_atom_Å": 1.89, "film's_largest_move_Å": "O 0.38", "film's_strain_energy_eV": 0.26, "film's_bonds_changed": "none", "gas's_atoms_from_its_centre_Å": "H 0.11 -0.04 -0.35; H -0.11 0.04 0.35", "film's_atoms_within_4_Å_of_that_centre": "O 1.55 1.57 0.46; O -1.68 -0.93 -1.41; O -1.02 -2.03 0.86; O 1.40 -2.10 -0.57; Si -2.25 -1.35 0.08; O -1.13 2.39 0.31; Si 0.43 2.75 0.64; Si 0.34 -2.81 0.42; O -2.80 -0.02 0.80; Si 2.62 0.80 1.34; O 1.96 0.37 2.73; Si -2.31 0.04 -2.52; O 3.38 -0.49 0.60; O -1.24 1.09 -3.11; Hf -3.03 1.83 0.22; O 1.11 -2.95 1.85; O 0.52 3.20 2.20; O -3.38 1.00 -1.74; Hf 3.31 -2.00 -0.93"}}, "barrier_to_diffusion_eV": {"r²SCAN+rVV10": 0.8, "rev-vdW-DF2": 0.85, "PBE0-D3(BJ)": 0.8, "r²SCAN": 0.8}, "the_step_across_that_top_in_r²SCAN+rVV10": {"gas's_move_Å": 5.7, "film's_largest_move_Å": 0.1, "smallest_ring_found_that_the_gas_passes_through": "Hf₂Si₄O₆", "top_above_the_minima_on_its_two_sides,_at_the_relaxations'_settings_eV": [0.8, 0.53]}}, "cell 2": {"search": "The potential tried 72 windows and relaxed 31 hops among 29 sites, in 23,040 force calls. The path repeats after 11.3 Å. DFT was run at 1 of its 7 tops, and at 0 of rival paths.", "highest_top": {"energy_above_the_free_gas_eV": {"r²SCAN+rVV10": 0.55, "rev-vdW-DF2": 0.63, "PBE0-D3(BJ)": 0.53, "r²SCAN": 0.67}, "r²SCAN+rVV10": {"it_is": "the highest of a few structures that were relaxed across the path, as no saddle converged near the proposed one", "zero-point_energy_above_the_free_gas's_eV": 0.14, "gas's_wavenumbers_per_cm": [400, 520, 620, 760, 4380], "gas's_bonds_Å": [0.743], "nearest_contacts_Å": "H···O 2.22, H···O 2.27, H···O 2.30, H···O 2.34, H···O 2.46, H···Hf 2.67", "gas's_Bader_charge": 0.0, "from_its_centre_to_the_untouched_film's_nearest_atom_Å": 2.06, "film's_largest_move_Å": "O 0.32", "film's_strain_energy_eV": 0.22, "film's_bonds_changed": "none", "gas's_atoms_from_its_centre_Å": "H -0.28 -0.07 -0.23; H 0.28 0.07 0.23", "film's_atoms_within_4_Å_of_that_centre": "O -0.30 1.46 -1.84; O -0.04 -2.29 0.86; O 2.30 -0.43 -0.69; O -2.19 1.16 0.35; O 0.06 -0.31 2.49; Hf 1.20 0.41 -2.40; Si -0.83 -1.61 2.08; Hf 1.40 -2.48 -0.39; O -2.31 -1.10 1.71; Si -3.02 -0.19 0.59; O 0.83 -1.74 -2.41; Hf -2.01 2.30 -1.26; O -3.29 -1.12 -0.69; Si 0.06 0.90 3.54; O 0.79 2.21 2.97"}}, "barrier_to_diffusion_eV": {"r²SCAN+rVV10": 0.71, "rev-vdW-DF2": 0.74, "PBE0-D3(BJ)": 0.72, "r²SCAN": 0.73}, "the_step_across_that_top_in_r²SCAN+rVV10": {"gas's_move_Å": 5.5, "film's_largest_move_Å": 0.1, "smallest_ring_found_that_the_gas_passes_through": "Hf₃Si₂O₅", "top_above_the_minima_on_its_two_sides,_at_the_relaxations'_settings_eV": [0.37, 0.62]}}, "cell 3": {"search": "The potential tried 73 windows and relaxed 42 hops among 32 sites, in 28,424 force calls. The path repeats after 11.5 Å. DFT was run at 2 of its 3 tops, and at 4 of rival paths.", "highest_top": {"energy_above_the_free_gas_eV": {"r²SCAN+rVV10": 0.73, "rev-vdW-DF2": 0.84, "PBE0-D3(BJ)": 0.67, "r²SCAN": 0.84}, "r²SCAN+rVV10": {"it_is": "a converged saddle", "zero-point_energy_above_the_free_gas's_eV": 0.14, "gas's_wavenumbers_per_cm": [300, 420, 540, 870, 4470], "gas's_bonds_Å": [0.737], "nearest_contacts_Å": "H···O 2.09, H···O 2.13, H···O 2.33, H···O 2.37, H···Hf 2.73, H···Si 2.86", "gas's_Bader_charge": -0.01, "from_its_centre_to_the_untouched_film's_nearest_atom_Å": 1.95, "film's_largest_move_Å": "O 0.37", "film's_strain_energy_eV": 0.27, "film's_bonds_changed": "none", "gas's_atoms_from_its_centre_Å": "H -0.26 -0.04 -0.26; H 0.26 0.04 0.26", "film's_atoms_within_4_Å_of_that_centre": "O -0.52 0.75 2.06; O 1.73 0.11 -1.54; O -1.00 -1.43 -1.69; O -2.30 -0.75 0.73; Hf 0.99 -1.70 -2.03; Si -1.97 0.13 2.05; Si 2.00 1.67 -1.41; O 2.23 2.14 0.13; O -2.47 0.77 -1.96; Hf -2.68 -2.09 -0.75; O 0.88 2.68 -2.06; O 2.02 -2.78 -0.76; Hf 0.81 0.38 3.43; O 1.39 -1.49 3.04; O 0.32 -0.31 -3.73; O -3.06 1.34 1.80; Hf -3.67 1.06 -0.28; Hf -1.69 -0.42 -3.46; O 2.30 1.43 2.91"}}, "barrier_to_diffusion_eV": {"r²SCAN+rVV10": 1.02, "rev-vdW-DF2": 1.04, "PBE0-D3(BJ)": 0.97, "r²SCAN": 1.01}, "the_step_across_that_top_in_r²SCAN+rVV10": {"gas's_move_Å": 4.9, "film's_largest_move_Å": 0.1, "smallest_ring_found_that_the_gas_passes_through": "Hf₃Si₄O₇", "top_above_the_minima_on_its_two_sides,_at_the_relaxations'_settings_eV": [1.02, 0.8]}}, "cell 4": {"search": "The potential tried 72 windows and relaxed 25 hops among 34 sites, in 16,513 force calls. The path repeats after 11.8 Å. DFT was run at 3 of its 7 tops, and at 0 of rival paths.", "highest_top": {"energy_above_the_free_gas_eV": {"r²SCAN+rVV10": 0.31, "rev-vdW-DF2": 0.42, "PBE0-D3(BJ)": 0.29, "r²SCAN": 0.42}, "r²SCAN+rVV10": {"it_is": "a converged saddle", "zero-point_energy_above_the_free_gas's_eV": 0.12, "gas's_wavenumbers_per_cm": [310, 440, 490, 720, 4410], "gas's_bonds_Å": [0.742], "nearest_contacts_Å": "H···O 2.12, H···O 2.33, H···O 2.33, H···O 2.37, H···O 2.56, H···Si 2.80", "gas's_Bader_charge": -0.01, "from_its_centre_to_the_untouched_film's_nearest_atom_Å": 2.23, "film's_largest_move_Å": "O 0.23", "film's_strain_energy_eV": 0.11, "film's_bonds_changed": "none", "gas's_atoms_from_its_centre_Å": "H -0.18 -0.32 0.00; H 0.18 0.32 0.00", "film's_atoms_within_4_Å_of_that_centre": "O -1.80 -1.51 -0.68; O -0.16 1.28 2.09; O 0.09 -0.97 -2.26; O 2.17 1.19 0.83; O 1.91 0.96 -1.77; O -2.44 1.36 -0.44; Hf -2.04 1.18 1.66; Hf -1.94 0.14 -2.20; Si 1.27 2.00 1.96; O -2.41 -0.78 1.76; Si 1.49 -0.27 -2.76; Si 2.76 1.63 -0.62; Si -2.61 -1.94 0.68; O -0.72 1.44 -3.01; Hf -0.98 -2.77 -2.18; O 1.11 3.46 1.24"}}, "barrier_to_diffusion_eV": {"r²SCAN+rVV10": 0.47, "rev-vdW-DF2": 0.59, "PBE0-D3(BJ)": 0.48, "r²SCAN": 0.49}, "the_step_across_that_top_in_r²SCAN+rVV10": {"gas's_move_Å": 5.4, "film's_largest_move_Å": 0.1, "smallest_ring_found_that_the_gas_passes_through": "Hf₂Si₃O₅", "larger_ring_found_around_the_gas_at_the_top": "Hf₂Si₄O₆", "top_above_the_minima_on_its_two_sides,_at_the_relaxations'_settings_eV": [0.47, 0.25]}}, "cell 5": {"search": "The potential tried 71 windows and relaxed 14 hops among 28 sites, in 12,206 force calls. The path repeats after 11.7 Å. DFT was run at 1 of its 4 tops, and at 1 of rival paths.", "highest_top": {"energy_above_the_free_gas_eV": {"r²SCAN+rVV10": 0.41, "rev-vdW-DF2": 0.47, "PBE0-D3(BJ)": 0.4, "r²SCAN": 0.53}, "r²SCAN+rVV10": {"it_is": "a converged saddle", "zero-point_energy_above_the_free_gas's_eV": 0.12, "gas's_wavenumbers_per_cm": [280, 370, 460, 760, 4440], "gas's_bonds_Å": [0.74], "nearest_contacts_Å": "H···O 2.10, H···O 2.21, H···O 2.44, H···O 2.47, H···O 2.53, H···Si 2.82", "gas's_Bader_charge": -0.01, "from_its_centre_to_the_untouched_film's_nearest_atom_Å": 2.0, "film's_largest_move_Å": "O 0.39", "film's_strain_energy_eV": 0.16, "film's_bonds_changed": "none", "gas's_atoms_from_its_centre_Å": "H -0.11 -0.35 0.07; H 0.11 0.35 -0.07", "film's_atoms_within_4_Å_of_that_centre": "O -1.57 1.70 -0.55; O 0.54 -2.23 0.75; O 2.39 -0.53 0.24; O -2.27 -0.84 -1.15; O 0.43 2.56 0.91; Si -2.75 0.61 -0.60; Hf 1.91 -1.26 2.04; Si -0.98 2.93 0.27; O 0.00 -1.25 2.94; O -3.13 0.36 0.97; O 0.36 -2.42 -2.37; Si 3.48 0.60 -0.01; Hf -1.54 -1.89 -2.59; O 2.32 0.66 2.67; Hf 1.07 -3.50 -0.76; O 1.65 3.18 -1.47; O 1.54 1.33 -3.31; Hf 1.90 2.64 2.18; Hf -0.52 -3.19 2.25; O 3.49 1.08 -1.58"}}, "barrier_to_diffusion_eV": {"r²SCAN+rVV10": 0.62, "rev-vdW-DF2": 0.66, "PBE0-D3(BJ)": 0.62, "r²SCAN": 0.65}, "the_step_across_that_top_in_r²SCAN+rVV10": {"gas's_move_Å": 3.0, "film's_largest_move_Å": 0.2, "smallest_ring_found_that_the_gas_passes_through": "Hf₄Si₂O₆", "top_above_the_minima_on_its_two_sides,_at_the_relaxations'_settings_eV": [0.38, 0.2]}}}, "run_times": ["r²SCAN+rVV10 relaxation and vibrations of the free gas, in VASP (2 atoms): 198 s on 16 vCPUs (AMD EPYC).", "single points in r²SCAN+rVV10, then rev-vdW-DF2, then r²SCAN, then PBE0-D3(BJ), in VASP, 16 runs (2 to 110 atoms): 162 to 3,251 s each on 16 vCPUs (AMD EPYC, Intel Xeon).", "r²SCAN+rVV10 relaxation of the film alone, in VASP, 8 runs (108 atoms): 361 to 1,068 s each on 16 vCPUs (AMD EPYC, Intel Xeon).", "the search for sites and paths with the learned potential PET-MAD-S 1.6, 5 runs (110 atoms): 1,935 to 7,833 s each on 16 vCPUs (AMD EPYC).", "r²SCAN+rVV10 relaxation of the gas at a site, in VASP, 20 runs (110 atoms): 230 to 1,664 s each on 16 vCPUs (AMD EPYC, Intel Xeon).", "r²SCAN+rVV10 search for the saddle at a top, in VASP, 15 runs (110 atoms): 342 to 1,514 s each on 16 vCPUs (AMD EPYC, Intel Xeon).", "r²SCAN+rVV10 relaxations from both sides of the highest top, in VASP, 5 runs (110 atoms): 1,252 to 1,958 s each on 16 vCPUs (AMD EPYC, Intel Xeon).", "single points in r²SCAN+rVV10, in VASP, 10 runs (108 atoms): 277 to 978 s each on 16 vCPUs (AMD EPYC, Intel Xeon).", "r²SCAN+rVV10 vibrations of the gas in the held film, in VASP, 10 runs (110 atoms): 642 to 1,388 s each on 16 vCPUs (AMD EPYC, Intel Xeon)."]}